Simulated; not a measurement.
{"formula": "Hg3TeSe2", "space_group": "Cc", "property": "a calculation that gave no result", "of": {"calculation": "the study of a defect", "settings": {"put": "vacancy", "on": "Se", "light": true}}, "method": {"name": "the study of a defect, for the crystal as relaxed in r²SCAN+rVV10", "program": "dft"}, "caution": "The crystal's structure or ground state is in some doubt; see the notes after the results.", "structure": {"cell": {"a": 7.675, "b": 13.309, "c": 7.677, "beta": 109.43}, "sites": [["Hg", "4a", 0, 0.0819, 0], ["Hg", "4a", 0.0135, 0.2422, 0.5057], ["Hg", "4a", 0.0156, 0.4063, 0.0232], ["Te", "4a", 0.3869, 0.0848, 0.1356], ["Se", "4a", 0.3833, 0.2556, 0.6355], ["Se", "4a", 0.3836, 0.4178, 0.1322]], "relaxed_in": "r²SCAN+rVV10", "starting_structure": "a calculated one from the Alexandria database"}, "ground_state": {"method": "r²SCAN+rVV10", "program": "dft", "energy_above_hull_meV_per_atom": 21, "magnetic_order": "none"}, "notes_on_the_results": {"notes": ["The crystal has no gap in HSE06, so its defects have no levels.", "The remaining notes are on the crystal's structure and ground state.", "The ground state's bands, in r²SCAN+rVV10, touch or overlap only slightly, and that functional can close a real gap."]}, "run_times": {"this_calculation": ["r²SCAN single point (12 atoms, 3×3×3 k-mesh): 11 s on 4 vCPUs (Intel Xeon 6975P-C).", "r²SCAN single point (12 atoms, 294 k-points): 34 s on 16 vCPUs (AMD EPYC).", "r²SCAN single point with band energies, 3 runs (12 atoms, 5×5×5 k-mesh): from 15 s (bands at 6 k-points) to 49 s (bands at 186 k-points) on 16 vCPUs (AMD EPYC), summing to 79 s.", "HSE06 single point with band energies (12 atoms, 36 k-points, bands at 1 k-point): 3.9 min on 16 vCPUs (AMD EPYC).", "Together these used 92 vCPU-minutes."]}}